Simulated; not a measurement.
{"formula": "Ca3AsCl3", "space_group": "Pm-3m", "property": "point defect", "of": {"defect": "La on Ca's site"}, "method": {"name": "HSE06 supercell at one k-point, with the atoms held where r²SCAN+rVV10 left them after a search in PBEsol, and corrected for its size", "program": "VASP 6.6.1, with our DFT code for the band gap and the permittivities, and pydefect 0.10.1 for the correction", "known_error": "Twenty donors' levels were 0.13 eV from measured ones on average, but the eight deeper than 0.1 eV were 0.3 off and the worst 1.2."}, "notes": ["Charges from +1 to −3 were calculated, in a supercell of 56 atoms whose images lie 11.4 Å apart. There, at one k-point, VASP relaxed 16 defect structures with PBEsol, and then, with r²SCAN+rVV10, the best at each charge that the defect held. A relaxation stops, often at its first step in the second functional, once it is predicted to gain under 4 meV more in the first or 8 meV in the second, and that gain is counted. One that runs out of steps may have up to 50 meV left. The size correction (after Kumagai and Oba) uses a static permittivity of 9.4.", "Where La has a partly filled d or f shell, its levels are less sure, since its structures and spins are r²SCAN's, and a hybrid too can misplace such a shell.", "Only the nearest neighbours are listed, so longer bonds may be left out.", "The remaining notes are on the crystal's structure and ground state.", "The gap in r²SCAN+rVV10 is typically 20 to 30% too narrow, by our tests."], "caution": "Some of these results are doubtful; see the notes after them.", "values": {"host_band_gap_eV": 2.73, "stable_charges": null, "transition_levels": [{"charges": "+1/0", "above_valence_band_eV": null, "below_conduction_band_eV": null}]}, "structure": {"cell": {"a": 5.716}, "sites": [["Ca", "3c", 0, 0.5, 0.5], ["As", "1b", 0.5, 0.5, 0.5], ["Cl", "3d", 0.5, 0, 0]], "relaxed_in": "r²SCAN+rVV10", "starting_structure": "a calculated one from the Materials Project"}, "ground_state": {"method": "r²SCAN+rVV10", "program": "our DFT code", "energy_above_hull_meV_per_atom": 0, "magnetic_order": "none"}, "notes_on_the_results": {"notes": ["VASP then ran HSE06 on four of the defect's structures and on the perfect cell, with the atoms held. Those are the states that were stable in r²SCAN or might become so, and the hybrid hasn't tested any other charge. The valence-band top is the perfect cell's highest level, moved by r²SCAN's step from its k-point to the true top, and the gap of 2.7 eV is HSE06's by our DFT code.", "The study in r²SCAN has these doubts. At a charge of 0 the electron settles on La, whose empty 4f levels r²SCAN puts too low, so that charge's energy and levels aren't settled. The hybrid ran only on its structures, so a level beside a charge of 0 isn't settled here either.", "As the Fermi level rises through the gap, the defect's charge seems to go from +1 to 0. (+1/0) isn't settled, and came out 2.28 eV above the valence-band top and 0.45 eV below the conduction-band bottom. No negative state was found to be stable in the gap (but no starting structure put a second electron into the first one's distortion).", "Counting from the valence-band top, the study from r²SCAN+rVV10's energies, in the same gap, has (+1/0) at 2.03 eV. Not all of that study's levels are settled.", "At a charge of +1, it has 2 As at 2.88 Å and 4 Cl at 2.88 Å, where Ca had 2 As at 2.86 Å and 4 Cl at 2.86 Å. At a charge of 0, with one unpaired electron and 54% of the atoms' spin on one La, it has 4 Cl at 2.90 Å and 2 As at 2.91 Å, where Ca had 2 As at 2.86 Å and 4 Cl at 2.86 Å.", "The study in r²SCAN traps an electron 0.70 eV from the conduction-band bottom, at a charge of 0. Methods can differ by half an eV or more on such a carrier, even on one structure.", "HSE06 often makes so wide a gap too narrow, by a few tenths of an eV or, in the widest, by over 2 eV, so levels may lie further from one edge or both than is given, and one just inside the true gap may be missed."]}, "run_times": {"this_property": ["Our DFT code, r²SCAN single point, 2 runs (7 atoms): 3 s (54 k-points) and 5 s (256 k-points) on 4 vCPUs (Intel Xeon).", "Our DFT code, r²SCAN single point with band energies, 3 runs (7 atoms): from 3 s (54 k-points, bands at 3 k-points) to 6 s (54 k-points, bands at 36 k-points) on 4 vCPUs (Intel Xeon), summing to 13 s.", "Our DFT code, HSE06 single point (7 atoms, 54 k-points): 40 s on 16 vCPUs (Intel Xeon).", "Our DFT code, r²SCAN DFPT Γ-point phonons, permittivity and Born charges with their ground state (7 atoms, 5×5×5 k-mesh, 6×6×6 k-mesh for the field's response in a reduced basis): 52 s on 16 vCPUs (Intel Xeon).", "pydefect, finite-size charge corrections, 25 runs: 2 to 4 s each on 4 vCPUs (AMD EPYC), summing to 61 s.", "Its runs, timed or not, include those on the perfect crystal, and the semilocal search for the defect's structures."]}}